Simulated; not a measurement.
{"formula": "LaGaO3", "space_group": "Pm-3m", "property": "Bader charges", "method": {"name": "r²SCAN, with Bader's analysis of the density", "program": "our DFT code", "known_error": "In our tests on over 100 crystals, our DFT code's and VASP's mean charges of an element differed by 0.01 e in the median, and by about 0.3 e at most, in perchlorates, where our DFT code's match a calculation with all the electrons."}, "notes": ["A Bader charge is not an oxidation state: in a salt it's usually smaller, and in an alloy it also counts how the atoms share the space.", "Our own script averages the atoms' charges, and gives any maximum of the density on a bond between two like atoms of a non-metal or metalloid to those atoms.", "The remaining notes are on the crystal's structure and ground state.", "The gap in r²SCAN is typically 20 to 30% too narrow, by our tests."], "structure": {"cell": {"a": 3.878}, "sites": [["La", "1a", 0, 0, 0], ["Ga", "1b", 0.5, 0.5, 0.5], ["O", "3c", 0, 0.5, 0.5]], "relaxed_in": "r²SCAN", "starting_structure": "a calculated one from the Materials Project"}, "values": {"mean_charges_e": {"La": 2.17, "Ga": 2.03, "O": -1.4}, "mean_basin_volumes_Å3": {"La": 17.6, "Ga": 6.3, "O": 11.5}}, "ground_state": {"method": "r²SCAN", "program": "our DFT code", "energy_above_hull_meV_per_atom": 40, "magnetic_order": "none"}, "notes_on_the_results": {"notes": ["The remaining notes are on the crystal's structure and ground state.", "The crystal lies 40 meV per atom above another structure of this formula, a measured one (COD 1526869) in space group Pnma."]}, "run_times": {"this_property": ["Our DFT code, r²SCAN single point with Bader charges (5 atoms, 686 k-points): 7 s on 4 vCPUs (Intel Xeon)."]}}